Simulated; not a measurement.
{"formula": "Sr3YCr2O8", "space_group": "P1", "property": "electric field gradients and quadrupole couplings", "method": {"name": "r²SCAN+U (U = 1 eV on Cr)", "program": "dft", "known_error": "In our tests on 74 crystals, none a known magnet or with a U, 83 quadrupole couplings lay typically 10% from the measured ones, but small ones can be far off, and in four salts with nearly degenerate d orbitals Fe's Mössbauer splittings were mostly 1.6 to 3 times too large."}, "notes": ["The gradients are for atoms at rest. Vzz is the tensor's principal value of largest size. A coupling is the size of eQVzz/h, for the isotope's tabulated quadrupole moment Q (Stone, IAEA, INDC(NDS)-0833, 2021). A site's number counts its element's sites in the structure's order.", "The gradients are those of the magnetic state, whose order, uneven filling of the orbitals or slight distortion can give a site a gradient or an asymmetry that the structure's symmetry forbids. Where it makes a site's atoms differ, the largest is given. An NQR line leaves out the hyperfine field of that order, which would split it.", "The remaining notes are on the crystal's structure and ground state.", "In our tests on oxides, the gap in r²SCAN with a U missed measured ones by 0.5 eV on average, and was about as often too wide as too narrow.", "r²SCAN+U can choose the wrong magnetic order, or give one to a crystal that really has none.", "With a U, an order of the d orbitals can distort a crystal far more than it really does."], "caution": "Some of these results are doubtful; see the notes after them.", "structure": {"cell": {"a": 5.42, "b": 5.421, "c": 6.686, "alpha": 66.14, "beta": 89.57, "gamma": 88.84}, "sites": [["Sr", "1a", 0, 0, 0], ["Sr", "1a", 0.0037, 0.7144, 0.5752], ["Sr", "1a", 0.5031, 0.5035, 0.9953], ["Y", "1a", 0.476, 0.1929, 0.5604], ["Cr", "1a", 0.5024, 0.858, 0.285], ["Cr", "1a", 0.9996, 0.3604, 0.2843], ["O", "1a", 0.0506, 0.1868, 0.6073], ["O", "1a", 0.2512, 0.1206, 0.2735], ["O", "1a", 0.2572, 0.5997, 0.2906], ["O", "1a", 0.4859, 0.7374, 0.6054], ["O", "1a", 0.5169, 0.0322, 0.93], ["O", "1a", 0.7458, 0.5758, 0.3173], ["O", "1a", 0.7468, 0.1077, 0.3], ["O", "1a", 0.9875, 0.5191, 0.976]], "relaxed_in": "r²SCAN+U (U = 1 eV on Cr)", "starting_structure": "a guess, made by putting other elements into a known structure and scaling its cell"}, "values": {"sites": {"Sr1": {"Vzz_1e21_V_per_m2": -4.45, "asymmetry": 0.35, "isotope": "87Sr", "quadrupole_coupling_size_MHz": 32.8, "highest_NQR_line_MHz": 5.41}, "Sr2": {"Vzz_1e21_V_per_m2": -3.51, "asymmetry": 0.31, "isotope": "87Sr", "quadrupole_coupling_size_MHz": 25.9, "highest_NQR_line_MHz": 4.28}, "Sr3": {"Vzz_1e21_V_per_m2": -6.55, "asymmetry": 0.22, "isotope": "87Sr", "quadrupole_coupling_size_MHz": 48.3, "highest_NQR_line_MHz": 8.02}, "Y": {"Vzz_1e21_V_per_m2": -7.4, "asymmetry": 0.42}, "Cr1": {"Vzz_1e21_V_per_m2": 3.51, "asymmetry": 0.78, "isotope": "53Cr", "quadrupole_coupling_size_MHz": 12.7, "highest_NQR_line_MHz": 6.99}, "Cr2": {"Vzz_1e21_V_per_m2": -8.09, "asymmetry": 0.16, "isotope": "53Cr", "quadrupole_coupling_size_MHz": 29.3, "highest_NQR_line_MHz": 14.7}, "O1": {"Vzz_1e21_V_per_m2": 2.61, "asymmetry": 0.84, "Vzz_axis": "towards a neighbouring Cr", "isotope": "17O", "quadrupole_coupling_size_MHz": 1.61, "highest_NQR_line_MHz": 0.438}, "O2": {"Vzz_1e21_V_per_m2": 5.63, "asymmetry": 0.74, "Vzz_axis": "towards a neighbouring Cr", "isotope": "17O", "quadrupole_coupling_size_MHz": 3.48, "highest_NQR_line_MHz": 0.963}, "O3": {"Vzz_1e21_V_per_m2": 6.16, "asymmetry": 0.38, "Vzz_axis": "towards a neighbouring Cr", "isotope": "17O", "quadrupole_coupling_size_MHz": 3.81, "highest_NQR_line_MHz": 1.11}, "O4": {"Vzz_1e21_V_per_m2": 2.81, "asymmetry": 0.79, "Vzz_axis": "along c", "isotope": "17O", "quadrupole_coupling_size_MHz": 1.74, "highest_NQR_line_MHz": 0.477}, "O5": {"Vzz_1e21_V_per_m2": 2.86, "asymmetry": 0.07, "Vzz_axis": "along its bonds to Cr and Y", "isotope": "17O", "quadrupole_coupling_size_MHz": 1.77, "highest_NQR_line_MHz": 0.53}, "O6": {"Vzz_1e21_V_per_m2": -5.25, "asymmetry": 0.66, "Vzz_axis": "at 90° to its shortest bond (to Cr)", "isotope": "17O", "quadrupole_coupling_size_MHz": 3.25, "highest_NQR_line_MHz": 0.909}, "O7": {"Vzz_1e21_V_per_m2": 6.13, "asymmetry": 0.36, "Vzz_axis": "towards a neighbouring Cr", "isotope": "17O", "quadrupole_coupling_size_MHz": 3.79, "highest_NQR_line_MHz": 1.11}, "O8": {"Vzz_1e21_V_per_m2": 3.5, "asymmetry": 0.96, "Vzz_axis": "towards a neighbouring Cr", "isotope": "17O", "quadrupole_coupling_size_MHz": 2.17, "highest_NQR_line_MHz": 0.576}}}, "ground_state": {"method": "r²SCAN+U", "program": "dft", "energy_above_hull_meV_per_atom": 15, "magnetic_order": "antiferromagnetic", "kind_of_order_is_decided_in_this_method": false}, "notes_on_the_results": {"notes": ["By Löwdin's projections, O2's p orbital along the axis of Vzz holds 1.58 electrons, and the two across it 1.70 each on average; O3's p orbital along the axis of Vzz holds 1.58 electrons, and the two across it 1.72 each on average; O7's p orbital along the axis of Vzz holds 1.58 electrons, and the two across it 1.72 each on average. These counts move charge from anions to cations, so they compare only between sites with like neighbours, and to about 0.03 electron. In our tests an imbalance of under 0.2 electron followed the gradient poorly.", "Where the asymmetry is near 1, Vzz's sign and axis say little.", "The remaining notes are on the crystal's structure and ground state.", "The crystal's relaxation began in space group Amm2 with 14 atoms in the primitive cell, and didn't keep that symmetry.", "The magnetic order is undecided, since the lowest states are too close to rank with confidence.", "The gap depends on the order: in r²SCAN+U and on the same k-points, another state, with a net moment of 1.0 μB per formula unit, has a gap that is 0.07 eV wider.", "The electrons with a U may settle in several states, and this is the lowest that a search found in this cell."]}, "run_times": {"this_property": ["r²SCAN+U single point with electric field gradients (28 atoms, 120 k-points, spin-polarised): 3.5 min on 16 vCPUs (AMD EPYC).", "r²SCAN+U single point (28 atoms, 120 k-points, spin-polarised): 3.1 min on 16 vCPUs (AMD EPYC).", "Together these used 1.7 vCPU-hours."]}}